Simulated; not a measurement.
{"formula": "Hf2N2S", "space_group": "Immm", "property": "point defect", "of": {"defect": "N vacancy"}, "method": {"name": "DD-RSH-CAM supercell at one k-point, with the atoms held where r²SCAN left them after a search in PBEsol, and corrected for its size", "program": "VASP 6.6.1, with our DFT code for the band gap and the permittivities, and pydefect 0.10.1 for the correction", "known_error": "Seven anion vacancies' levels were 0.2 eV from measured ones on average."}, "notes": ["Charges from +3 to −3 were calculated, in a supercell of 60 atoms whose images lie 10.7 Å apart. There, at one mean-value k-point, away from Γ, VASP relaxed 16 defect structures with PBEsol, and then, with r²SCAN, the best at each charge that the defect held. A relaxation stops, often at its first step in the second functional, once it is predicted to gain under 4 meV more in the first or 8 meV in the second, and that gain is counted. One that runs out of steps may have up to 50 meV left. The size correction (after Kumagai and Oba) uses a static permittivity of 11 to 45 by axis.", "Each charge's spin was chosen at a k-point that splits degenerate levels, and in PBEsol unless another came close there, so a higher one may be the true one.", "The remaining notes are on the crystal's structure and ground state.", "A real form can lie above another if it is made at high pressure or temperature. DFT can also misrank two forms, as r²SCAN puts rutile above anatase, and hcp Co above bcc.", "The gap in r²SCAN is typically 20 to 30% too narrow, by our tests."], "caution": "Some of these results are doubtful; see the notes after them.", "values": {"host_band_gap_eV": 3.52, "stable_charges": [3, 2, 1, 0, -1, -2, -3], "transition_levels": [{"charges": "+3/+2", "above_valence_band_eV": 1.17, "below_conduction_band_eV": 2.35}, {"charges": "+2/+1", "above_valence_band_eV": 1.48, "below_conduction_band_eV": 2.05}, {"charges": "+1/0", "above_valence_band_eV": 3.06, "below_conduction_band_eV": 0.47}, {"charges": "0/-1", "above_valence_band_eV": 3.18, "below_conduction_band_eV": 0.35}, {"charges": "-1/-2", "above_valence_band_eV": 3.33, "below_conduction_band_eV": 0.19}, {"charges": "-2/-3", "above_valence_band_eV": 3.48, "below_conduction_band_eV": 0.04}]}, "structure": {"cell": {"a": 3.504, "b": 4.13, "c": 11.454}, "sites": [["Hf", "4i", 0, 0, 0.174], ["N", "4j", 0.5, 0, 0.2786], ["S", "2b", 0, 0.5, 0.5]], "relaxed_in": "r²SCAN", "starting_structure": "a calculated one from the Materials Project"}, "ground_state": {"method": "r²SCAN", "program": "our DFT code", "energy_above_hull_meV_per_atom": 44, "magnetic_order": "none"}, "notes_on_the_results": {"notes": ["VASP then ran DD-RSH-CAM on seven of the defect's structures and on the perfect cell, with the atoms held. Those are the states that were stable in r²SCAN or might become so, and the hybrid hasn't tested any other charge. The valence-band top is the perfect cell's highest level, moved by r²SCAN's step from its k-point to the true top, and the gap of 3.5 eV is DD-RSH-CAM's by our DFT code. These values leave out spin–orbit coupling, which hardly changes the ground state's gap. DD-RSH-CAM's share of exact exchange falls from 100% at short range to 14% at long range, which is the inverse of the crystal's electronic permittivity, and is half way between at 0.4 Å. Where a band edge is made of d levels whose shell isn't full, DD-RSH-CAM's gap can be far too wide: by 1 to 3 eV in the monoxides from MnO to NiO (Liu et al., 2020, J. Phys.: Condens. Matter 32, 015502). In our tests it is 0.7 eV too wide in TiO₂, whose shell is empty, and in LiCoO₂, whose cobalt has no moment, it is 6.5 eV where HSE06 gives 4.2.", "As the Fermi level rises through the gap, the defect's charge goes from +3 to +2, then +1, then 0, then −1, then −2, then −3. (+3/+2) lies 1.17 eV above the valence-band top and 2.35 eV below the conduction-band bottom. (+2/+1) lies 1.48 eV above the valence-band top and 2.05 eV below the conduction-band bottom. (+1/0) lies 3.06 eV above the valence-band top and 0.47 eV below the conduction-band bottom. (0/−1) lies 3.18 eV above the valence-band top and 0.35 eV below the conduction-band bottom. (−1/−2) lies 3.33 eV above the valence-band top and 0.19 eV below the conduction-band bottom. (−2/−3) lies 3.48 eV above the valence-band top and 0.04 eV below the conduction-band bottom.", "Counting from the valence-band top, the study from r²SCAN's energies, in HSE06's gap of 3.2 eV, has (+3/+2) at 0.90 eV; (+2/+1) at 1.24 eV; (+1/0) at 2.73 eV; (0/−1) at 2.92 eV; (−1/−2) at 3.06 eV. That puts (+3/+2) 2.30 eV, (+2/+1) 1.96 eV, (+1/0) 0.47 eV, (0/−1) 0.29 eV and (−1/−2) 0.15 eV below HSE06's conduction-band bottom.", "At a charge of +3, its 4 nearest Hf (at first 2.13 Å away) move about 0.25 Å outwards. At a charge of +2, with one unpaired electron and 68% of the atoms' spin on four Hf, its 4 nearest Hf (at first 2.13 Å away) move about 0.2 Å outwards. At a charge of +1, its 4 nearest Hf (at first 2.13 Å away) move about 0.1 Å outwards. At a charge of 0, with one unpaired electron and 53% of the atoms' spin on two Hf, its 4 nearest Hf (at first 2.13 Å away) move about 0.05 Å outwards. At a charge of −1, with two unpaired electrons and 65% of the atoms' spin on four Hf, its 4 nearest Hf (at first 2.13 Å away) move by under 0.05 Å on average.", "That near the conduction-band bottom, and at so high a charge, (−1/−2) and (−2/−3) may not lie in the gap at all, given the error of the correction for the cell's size.", "The charges 0, −1 and −2 are stable by 0.07 eV at most, which is within this method's error, so they may not all be stable.", "The remaining notes are on the crystal's structure and ground state.", "The crystal lies 44 meV per atom above another structure of this formula, one built by analogy with a form of Zr₂N₂S, in space group P6_3/mmc."]}, "run_times": {"this_property": ["Our DFT code, r²SCAN DFPT permittivity and Born charges with their ground state (5 atoms, 200 k-points, further k-points of its own for the field's response): 62 s on 4 vCPUs (AMD EPYC).", "Our DFT code, RPA@r²SCAN dielectric matrix at one q-point with its ground state (5 atoms, 9 k-points, 744 empty bands, 150 eV screening cutoff): 10 s on 4 vCPUs (AMD EPYC).", "Our DFT code, DD-RSH-CAM single point (5 atoms, 144 k-points): 21 s on 16 vCPUs (AMD EPYC).", "Our DFT code, DD-RSH-CAM's screened stand-in single point with band energies (5 atoms, 144 k-points, bands at 3 k-points): 43 s on 16 vCPUs (AMD EPYC).", "Our DFT code, r²SCAN single point (5 atoms, 144 k-points): 6 s on 4 vCPUs (AMD EPYC).", "Our DFT code, HSE06 single point with band energies (5 atoms, 144 k-points, bands at 3 k-points): 44 s on 16 vCPUs (AMD EPYC).", "Our DFT code, r²SCAN single point with band energies (5 atoms, 243 k-points, bands at 4 k-points): 6 s on 4 vCPUs (AMD EPYC).", "Our DFT code, r²SCAN DFPT Γ-point phonons, permittivity and Born charges with their ground state (5 atoms, 200 k-points, further k-points of its own for the field's response): 25 s on 16 vCPUs (AMD EPYC).", "pydefect, finite-size charge corrections, 27 runs: 2 to 3 s each on 4 vCPUs (AMD EPYC), summing to 58 s.", "Its runs, timed or not, include those on the perfect crystal, and the semilocal search for the defect's structures."]}}